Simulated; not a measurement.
{"material": "amorphous SiO₂/largely crystalline HfO₂ with an oxide layer of 75% Ta and 25% Ba", "family": "dipole layers between amorphous silica and largely crystalline hafnia", "design": {"dopant": "Ta", "codopant": "Ba", "share": 25}, "added_cations_1e14_per_cm2": {"Ba": 1.81, "Ta": 5.44}, "method": "Learned potentials made this structure. NEP89 quenched the two films, and PET-MAD relaxed them, and then, with every mass set to 25 u, melted the middle of the stack at 5000 K, held it at 3200 K for 4.5 ps, cooled it to 1400 K in 9 ps and then to 100 K, and relaxed it. r²SCAN at 500 eV (PAW, Γ point, dipole correction) then relaxed it for up to 12 steps, towards 0.12 eV/Å. Atoms tagged 0 stayed where the potentials put them, and those tagged 2 moved as one body. The undoped stacks' and crystalline oxides' values were calculated beforehand in the DFT code, with the same PAW files. A threshold shift is the vacuum step of a blank, which is the same stack with a layer of HfO₂, less this stack's.", "check_against_measurements": "This method missed its check: for six elements, differences between mean shifts were 0.32 V off, where 0.25 was allowed and predicting no change gives 0.44. That supports a large change's direction, and not its size. The other quantities are unchecked. No measured shift was compared for Ba.", "limits": "There is no silicon channel, gate metal or fixed charge, and the layer was put at the interface by hand. The potentials have no explicit long-range electrostatics. PET-MAD's energies favour large dipoles more than r²SCAN's do, so it probably exaggerates differences between layers. The slab's free faces can set its gap. The melt's height is fixed by an assumed volume for each oxide, which the added thickness mostly repeats.", "note": "This is one small glass. Its step scatters from glass to glass by 0.6 to 1.2 V, depending on the layer, so only the mean of many is a prediction. A state's shares are as the DFT code divides it among the atoms, and another division would give other shares.", "zero_of_the_shifts": "The blank only adds HfO₂ to HfO₂, which should shift nothing, yet its vacuum step lies 0.26 ± 0.05 V from that of the stack with no layer, for an unknown cause. So the zero of these shifts is unsure by about that much, and those from the blank were mostly more negative than the measured ones.", "threshold_shift_of_all_cells_V": {"mean": -0.51, "standard_error": 0.082, "cells": 127, "mean_from_the_stack_with_no_layer": -0.246}, "r2SCAN": {"vacuum_step_hafnia_less_silica_eV": -1.866, "slab_gap_eV": 3.679, "highest_filled_state_shares": {"O": 0.93, "Si": 0.04, "Hf": 0.0, "Ba": 0.03, "Ta": 0.0}, "lowest_empty_state_shares": {"O": 0.33, "Si": 0.01, "Hf": 0.02, "Ba": 0.01, "Ta": 0.63}, "threshold_shift_V": 0.438, "largest_force_left_eV_per_angstrom": 0.087, "dopants": {"Ba": {"effective_coordination_number": 5.24, "oxygen_bond_angstrom": 2.733, "share_of_its_oxygens_on_Si": 0.18, "share_of_its_oxygens_on_Hf": 0.36}, "Ta": {"effective_coordination_number": 5.07, "oxygen_bond_angstrom": 1.946, "share_of_its_oxygens_on_Si": 0.32, "share_of_its_oxygens_on_Hf": 0.44}}, "Si_O_Si_bridges": 43, "oxygens_on_one_Si": 10, "O_O_bonds": 0}, "structure_from_the_learned_potentials": {"cell_angstrom": [10.5, 10.5, 30.0], "elements": "O Si Si Si O O O Si O O O Si Si O Si O Si Si Si O Si O O Si O O O Si Si O O O O O Si O O Si O O Si O O O O Si O O Si O O O O Si O Si O O O Si Si O O Si O O O O O O O O O O O O O O O Hf O O O Hf O O O Hf O O Hf O Hf O O O O Hf O O O Hf O O Hf O O Hf Hf Hf O O O Hf O Hf O O O O O Hf Hf Hf Hf O O O Hf Hf O O Hf O O O Hf Hf Hf O Hf O O O Ba O Ta O O Ba O Ta O Ta O O O O O O O Ta O O O Ta O Ta O", "tags": "0011110000011011100100011010011000111010011111001101010011111000110111101221211111121212122121112112222112212112212122121212211112221222112122211111111111111111111111111", "positions_angstrom": [[3.377, 3.662, 6.076], [4.443, 4.417, 7.059], [7.032, 6.554, 9.342], [2.307, 2.28, 13.757], [3.433, 7.705, 14.742], [10.306, 9.002, 12.064], [4.053, 10.207, 8.524], [3.452, 9.07, 7.521], [10.32, 10.194, 5.889], [0.429, 7.787, 7.172], [9.6, 4.135, 7.387], [2.689, 6.796, 13.604], [5.218, 0.159, 9.543], [0.727, 4.237, 5.432], [4.231, 4.223, 12.558], [2.419, 1.319, 15.063], [1.196, 8.536, 11.346], [1.226, 7.245, 8.521], [0.24, 4.218, 8.506], [3.752, 5.701, 13.027], [5.361, 7.169, 7.004], [0.87, 9.965, 8.344], [9.397, 2.346, 5.398], [6.984, 9.005, 11.22], [0.343, 1.126, 10.458], [4.699, 8.564, 6.617], [8.259, 2.207, 10.012], [9.644, 3.925, 5.8], [10.428, 0.563, 9.019], [2.081, 7.636, 12.367], [9.066, 10.24, 9.195], [4.219, 6.012, 6.937], [7.773, 5.666, 8.031], [6.551, 6.678, 6.012], [1.895, 0.937, 10.927], [3.646, 3.851, 11.1], [10.344, 3.735, 9.984], [0.819, 9.331, 6.844], [3.683, 3.142, 13.656], [2.749, 7.837, 8.359], [1.814, 3.294, 6.278], [7.645, 7.821, 10.271], [2.22, 1.39, 12.416], [2.127, 9.83, 10.93], [7.287, 8.81, 12.814], [1.355, 1.243, 16.309], [6.019, 4.172, 6.667], [0.948, 5.666, 8.617], [7.891, 0.666, 9.757], [5.004, 1.72, 10.056], [9.992, 1.498, 7.766], [8.9, 0.726, 13.844], [1.41, 1.772, 5.868], [3.876, 2.899, 9.815], [2.364, 9.515, 6.393], [7.235, 5.285, 6.522], [1.942, 1.813, 17.67], [5.464, 9.494, 10.707], [0.773, 7.745, 10.004], [9.08, 3.29, 10.911], [6.911, 5.188, 11.857], [4.112, 3.984, 8.584], [5.928, 7.349, 8.532], [10.37, 1.303, 6.184], [6.19, 5.74, 10.473], [9.316, 2.87, 12.46], [1.483, 3.366, 7.876], [7.678, 0.002, 11.208], [6.64, 0.36, 8.782], [8.206, 4.608, 11.057], [2.597, 1.874, 9.806], [8.346, 4.826, 5.405], [8.909, 3.817, 20.472], [3.385, 5.268, 22.784], [10.384, 0.017, 22.781], [8.602, 1.267, 20.977], [6.884, 7.796, 22.594], [3.679, 4.187, 19.356], [10.363, 1.084, 19.069], [3.326, 8.013, 20.414], [5.083, 6.645, 20.794], [1.66, 1.304, 20.924], [3.561, 0.897, 19.253], [10.385, 3.794, 24.17], [1.56, 9.102, 20.44], [8.633, 2.501, 24.541], [8.542, 6.626, 20.963], [1.634, 1.131, 23.064], [4.736, 9.339, 16.498], [5.134, 7.753, 24.55], [3.385, 3.793, 24.167], [5.221, 1.865, 20.901], [5.136, 1.13, 23.064], [10.332, 6.175, 19.147], [1.667, 6.573, 20.914], [7.574, 1.839, 18.743], [3.383, 2.542, 22.58], [8.656, 10.457, 19.036], [6.513, 4.393, 19.782], [1.638, 4.941, 24.601], [3.384, 0.015, 22.778], [8.635, 6.386, 23.081], [1.634, 2.5, 24.535], [8.363, 4.211, 17.632], [1.742, 5.313, 19.189], [8.635, 10.197, 24.598], [10.385, 5.27, 22.788], [6.754, 8.091, 20.395], [10.384, 9.05, 24.176], [1.665, 0.061, 18.881], [4.772, 6.568, 16.91], [5.135, 2.499, 24.536], [10.377, 2.546, 22.583], [8.415, 5.369, 19.28], [5.135, 4.94, 24.6], [10.334, 7.856, 20.398], [10.376, 7.797, 22.595], [8.632, 7.754, 24.556], [8.778, 10.292, 17.005], [6.883, 2.544, 22.581], [6.911, 6.759, 18.816], [8.634, 1.134, 23.066], [7.06, 2.661, 20.535], [5.137, 6.382, 23.078], [6.886, 3.793, 24.169], [8.63, 9.073, 20.558], [4.957, 9.181, 20.326], [1.265, 4.775, 17.258], [5.005, 10.307, 18.292], [3.385, 9.049, 24.173], [6.887, 5.269, 22.786], [1.636, 10.196, 24.595], [10.379, 2.436, 20.529], [5.134, 10.196, 24.596], [1.632, 7.754, 24.548], [8.636, 4.942, 24.602], [5.114, 5.531, 18.754], [3.324, 2.501, 20.42], [6.885, 9.048, 24.176], [1.399, 3.731, 20.309], [1.635, 6.383, 23.078], [6.886, 0.016, 22.781], [3.382, 7.794, 22.593], [6.812, 9.575, 18.827], [7.131, 6.26, 15.421], [3.164, 9.094, 18.35], [0.464, 5.795, 15.948], [1.474, 6.001, 14.36], [9.672, 4.566, 15.093], [6.179, 0.218, 14.765], [8.293, 8.735, 15.136], [3.466, 7.86, 16.701], [5.838, 4.081, 12.475], [9.946, 8.94, 16.463], [10.424, 1.832, 15.812], [5.74, 4.187, 17.214], [10.216, 8.924, 18.566], [7.329, 6.108, 13.047], [0.957, 3.123, 13.867], [5.759, 1.312, 17.086], [9.554, 6.979, 16.499], [7.037, 2.872, 17.117], [1.105, 10.178, 16.817], [1.565, 7.4, 16.639], [0.157, 9.149, 14.687], [9.589, 2.763, 14.37], [7.721, 2.668, 15.353], [9.121, 9.437, 13.526], [3.255, 6.675, 18.817]]}, "structure_after_r2SCAN": {"cell_angstrom": [10.5, 10.5, 30.0], "elements": "O Si Si Si O O O Si O O O Si Si O Si O Si Si Si O Si O O Si O O O Si Si O O O O O Si O O Si O O Si O O O O Si O O Si O O O O Si O Si O O O Si Si O O Si O O O O O O O O O O O O O O O Hf O O O Hf O O O Hf O O Hf O Hf O O O O Hf O O O Hf O O Hf O O Hf Hf Hf O O O Hf O Hf O O O O O Hf Hf Hf Hf O O O Hf Hf O O Hf O O O Hf Hf Hf O Hf O O O Ba O Ta O O Ba O Ta O Ta O O O O O O O Ta O O O Ta O Ta O", "tags": "0011110000011011100100011010011000111010011111001101010011111000110111101221211111121212122121112112222112212112212122121212211112221222112122211111111111111111111111111", "positions_angstrom": [[3.377, 3.662, 6.076], [4.443, 4.417, 7.059], [7.033, 6.539, 9.317], [2.374, 2.161, 13.665], [3.442, 7.61, 14.59], [10.341, 8.989, 11.967], [4.053, 10.207, 8.524], [3.452, 9.07, 7.521], [10.32, 10.194, 5.889], [0.429, 7.787, 7.172], [9.6, 4.135, 7.387], [2.713, 6.695, 13.46], [5.223, 0.14, 9.526], [0.727, 4.237, 5.432], [4.243, 4.156, 12.489], [2.484, 1.216, 14.987], [1.229, 8.506, 11.276], [1.226, 7.245, 8.521], [0.24, 4.218, 8.506], [3.823, 5.663, 12.886], [5.361, 7.169, 7.004], [0.87, 9.965, 8.344], [9.397, 2.346, 5.398], [6.983, 8.977, 11.163], [0.388, 1.088, 10.468], [4.699, 8.564, 6.617], [8.238, 2.198, 9.932], [9.644, 3.925, 5.8], [10.428, 0.563, 9.019], [2.103, 7.571, 12.26], [9.071, 10.233, 9.194], [4.219, 6.012, 6.937], [7.773, 5.666, 8.031], [6.551, 6.678, 6.012], [1.961, 0.871, 10.855], [3.6, 3.77, 11.067], [10.346, 3.703, 9.973], [0.819, 9.331, 6.844], [3.68, 3.131, 13.632], [2.749, 7.837, 8.359], [1.814, 3.294, 6.278], [7.666, 7.8, 10.232], [2.452, 1.266, 12.325], [2.18, 9.764, 10.842], [7.277, 8.75, 12.746], [1.408, 1.102, 16.229], [6.019, 4.172, 6.667], [0.948, 5.666, 8.617], [7.88, 0.652, 9.717], [5.01, 1.693, 10.055], [9.992, 1.498, 7.766], [8.976, 0.576, 13.778], [1.41, 1.772, 5.868], [3.871, 2.857, 9.769], [2.364, 9.515, 6.393], [7.235, 5.285, 6.522], [1.986, 1.622, 17.618], [5.458, 9.459, 10.675], [0.726, 7.729, 9.971], [9.053, 3.264, 10.852], [6.888, 5.14, 11.792], [4.112, 3.984, 8.584], [5.928, 7.349, 8.532], [10.37, 1.303, 6.184], [6.173, 5.716, 10.425], [9.229, 2.771, 12.382], [1.483, 3.366, 7.876], [7.646, -0.007, 11.171], [6.633, 0.328, 8.745], [8.206, 4.597, 11.006], [2.611, 1.816, 9.708], [8.346, 4.826, 5.405], [8.964, 3.503, 20.246], [3.45, 4.949, 22.556], [10.448, -0.302, 22.553], [8.656, 0.956, 20.759], [6.948, 7.476, 22.366], [3.743, 3.89, 19.147], [10.422, 0.766, 18.893], [3.399, 7.697, 20.212], [5.156, 6.322, 20.583], [1.721, 0.993, 20.704], [3.636, 0.565, 19.063], [10.45, 3.475, 23.942], [1.64, 8.786, 20.263], [8.698, 2.181, 24.313], [8.596, 6.309, 20.742], [1.699, 0.811, 22.836], [4.853, 9.057, 16.338], [5.198, 7.433, 24.321], [3.45, 3.473, 23.938], [5.28, 1.557, 20.674], [5.201, 0.81, 22.836], [10.401, 5.86, 18.945], [1.743, 6.249, 20.696], [7.639, 1.54, 18.535], [3.448, 2.222, 22.352], [8.716, 10.167, 18.869], [6.566, 4.084, 19.557], [1.703, 4.621, 24.372], [3.449, -0.305, 22.55], [8.699, 6.067, 22.853], [1.698, 2.181, 24.306], [8.417, 3.919, 17.428], [1.823, 4.996, 18.968], [8.699, 9.878, 24.37], [10.45, 4.951, 22.56], [6.834, 7.766, 20.177], [10.448, 8.73, 23.948], [1.73, -0.238, 18.72], [4.818, 6.288, 16.69], [5.199, 2.18, 24.308], [10.442, 2.226, 22.355], [8.482, 5.057, 19.068], [5.2, 4.62, 24.371], [10.411, 7.54, 20.179], [10.44, 7.478, 22.367], [8.696, 7.434, 24.328], [8.884, 10.075, 16.859], [6.948, 2.224, 22.353], [6.978, 6.447, 18.585], [8.698, 0.814, 22.838], [7.112, 2.36, 20.312], [5.201, 6.062, 22.849], [6.95, 3.473, 23.941], [8.707, 8.747, 20.364], [5.036, 8.853, 20.13], [1.349, 4.513, 17.037], [5.093, 10.015, 18.109], [3.449, 8.729, 23.945], [6.951, 4.949, 22.558], [1.7, 9.876, 24.367], [10.445, 2.143, 20.309], [5.198, 9.876, 24.368], [1.696, 7.434, 24.32], [8.701, 4.622, 24.374], [5.168, 5.227, 18.53], [3.377, 2.189, 20.177], [6.949, 8.728, 23.947], [1.463, 3.423, 20.089], [1.699, 6.064, 22.85], [6.95, -0.304, 22.553], [3.447, 7.474, 22.364], [6.891, 9.259, 18.634], [7.208, 6.068, 15.358], [3.233, 8.804, 18.165], [0.536, 5.582, 15.772], [1.527, 5.825, 14.175], [9.697, 4.389, 14.941], [6.096, 0.038, 14.52], [8.372, 8.526, 15.027], [3.534, 7.608, 16.534], [5.847, 3.987, 12.376], [10.031, 8.716, 16.308], [10.492, 1.714, 15.729], [5.762, 3.912, 16.995], [10.323, 8.642, 18.389], [7.281, 6.071, 12.979], [0.956, 2.889, 13.66], [5.79, 1.051, 16.917], [9.634, 6.749, 16.349], [7.066, 2.603, 16.931], [1.178, 10.005, 16.657], [1.626, 7.167, 16.484], [0.226, 8.958, 14.539], [9.615, 2.581, 14.257], [7.718, 2.442, 15.17], [9.151, 9.297, 13.432], [3.322, 6.376, 18.606]]}, "run_times": ["melt and quench of 2 cells with the learned potential PET-MAD, 64 runs (169 atoms): 2,035 to 5,130 s each on 4 vCPUs (AMD EPYC, Intel Xeon).", "r²SCAN relaxation, 128 runs (169 atoms): 124 to 1,449 s each on 16 vCPUs (AMD EPYC, Intel Xeon).", "HSE06 single point, 4 runs (169 atoms): 440 to 736 s each on 16 vCPUs (AMD EPYC, Intel Xeon)."]}